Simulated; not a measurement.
{"material": "amorphous Ge₂₀Se₈₀", "family": "selector and phase-change alloys", "design": {"base": "Se", "second": "Ge", "second_percent": 20, "third": null, "third_percent": 0, "fourth": null, "fourth_percent": 0}, "nominal_atomic_percent": {"Ge": 20.0, "Se": 80.0}, "method": "One cell of this glass, which learned potentials quenched from the melt and DFT then relaxed. One cell's values scatter about the glass's. The melts were cooled under a load, which was chosen to bring six trial glasses near their measured densities. So fast a quench leaves more disorder than a real glass has, and the composition may really crystallise or unmix. VASP then calculated the cells in r²SCAN+rVV10 at one k-point, without spin. A cell counts as relaxed if no force is over 0.15 eV/Å. A learned potential proposes how the ions follow a strain or a field, and directions in which it slides are pinned. That can leave one cell's modulus a fifth too high. The moduli are Voigt's averages, an upper bound. Neighbours are counted within 0.4 Å of the sum of their covalent radii but not across four-membered rings, and their means are over the atoms. The mean bond length averages each kind of bond's median. The formation energy is from the elements' crystals and molecules, whose runs had their own cutoff and k-meshes, with no correction. The electrons' responses are plain r²SCAN's. The spectrum is of independent electrons on a finer mesh, with the empty bands raised by HSE06's shift. Tauc's line is fitted where α is 100,000 to 400,000 per cm. The index is at 1550 nm, from that spectrum alone. The index leaves out the defects' absorption, below the Tauc gap or under 0.25 eV in r²SCAN. A nearly gapless cell's index can be a fifth from the others'.", "check_against_measurements": {"summary": "Against measurements on chalcogenide films and glasses, this method's mean error, and its root-mean-square error in a change, were: density 3% low and 4% (32 cases, and 1 with no value); Young's modulus 14% low and 20% (32 cases); index 7% high and 11% (18 cases); dielectric constant κ 4% high and 24% (8 cases, and 2 with no value); Tauc gap 22% low and 29% (27 cases). Over amorphous materials of all sorts, they were 1% high and 2% for 50 bond lengths, and 1% high and 13% for 53 coordination numbers. Between like materials the Tauc gap did no better than predicting no change. There were too few cases to judge dielectric constant κ. No formation energy or thermal conductivity was compared.", "properties": {"density": {"bar": "met", "least_change_taken_as_resolved": "10%"}, "Young's modulus": {"bar": "missed, with an error in a change of 20%, against a bar of 13% and 44% for predicting no change", "least_change_taken_as_resolved": "22%"}, "refractive index": {"bar": "missed, with an error in a change of 11%, against a bar of 3.5% and 22% for predicting no change", "least_change_taken_as_resolved": "13%"}, "mean bond length": {"bar": "missed, with an error in a change of 2.7% among films, against a bar of 2% and 22% for predicting no change", "least_change_taken_as_resolved": "4%"}, "mean coordination number": {"bar": "missed, with an error in a change of 13% (15% among films), against a bar of 10% and 69% for predicting no change", "least_change_taken_as_resolved": "17%"}}, "failed": {"Tauc gap, between like materials": "an error in a change of 29%, against a bar of 9% and 24% for predicting no change"}}, "atoms_in_the_cell": {"Ge": 20, "Se": 80}, "density_g_per_cm3": 4.139, "youngs_modulus_gpa": 13.134, "mean_coordination": 2.4, "mean_bond_length_angstrom": 2.373, "formation_energy_ev_per_atom": -0.105, "bulk_modulus_gpa": 11.112, "shear_modulus_gpa": 5.04, "failures": [], "structure_from_the_learned_potential": {"cubic_cell_side_angstrom": 14.601, "positions_angstrom": {"Ge": [[10.41, 6.174, 1.051], [7.723, 1.335, 4.652], [10.895, 1.351, 9.873], [13.566, 2.154, 13.817], [8.136, 0.72, 1.271], [11.948, 7.361, 11.379], [8.19, 2.727, 7.815], [8.901, 14.546, 12.443], [1.555, 2.361, 5.732], [13.587, 13.743, 0.959], [10.562, 10.215, 5.397], [5.265, 6.518, 13.641], [5.76, 5.324, 7.81], [3.823, 7.375, 1.94], [2.49, 14.13, 7.921], [5.292, 7.537, 10.79], [4.608, 11.159, 10.985], [1.005, 12.407, 10.359], [11.504, 8.235, 8.163], [1.098, 1.555, 2.123]], "Se": [[13.019, 14.489, 13.388], [10.771, 5.478, 10.492], [6.289, 10.546, 2.908], [9.023, 7.927, 0.271], [10.664, 9.421, 14.093], [2.707, 9.465, 1.929], [2.541, 3.794, 7.356], [13.207, 11.41, 3.524], [7.872, 3.516, 5.603], [10.551, 2.663, 7.946], [5.648, 1.315, 3.496], [13.774, 5.494, 2.582], [1.222, 2.44, 14.528], [11.901, 8.289, 5.835], [2.382, 10.443, 10.553], [4.085, 6.213, 9.221], [6.952, 0.729, 8.006], [0.859, 10.012, 5.276], [4.761, 3.674, 6.406], [10.998, 4.729, 13.861], [2.047, 14.274, 11.439], [8.435, 11.313, 2.586], [9.618, 13.97, 0.022], [13.988, 10.734, 13.167], [4.602, 11.43, 13.362], [3.621, 7.737, 12.44], [10.803, 10.452, 8.693], [0.44, 12.952, 8.128], [1.856, 3.295, 3.542], [5.921, 7.782, 0.938], [13.252, 1.405, 10.291], [9.951, 12.777, 11.284], [13.369, 6.935, 13.224], [6.968, 6.363, 12.024], [2.723, 11.404, 5.264], [13.88, 2.187, 6.394], [2.358, 14.162, 2.407], [1.485, 6.883, 7.104], [7.256, 4.258, 9.339], [0.6, 8.51, 1.669], [6.637, 7.212, 6.538], [8.143, 14.274, 6.295], [10.285, 13.78, 9.182], [10.483, 9.244, 11.79], [6.535, 14.514, 12.665], [9.709, 9.462, 3.317], [12.068, 12.035, 1.56], [9.515, 1.013, 3.162], [14.061, 5.845, 6.402], [0.359, 8.628, 12.739], [13.465, 0.887, 2.599], [4.1, 6.193, 3.983], [6.143, 9.6, 10.009], [8.999, 10.483, 7.178], [9.534, 2.095, 11.68], [13.361, 7.944, 9.567], [13.476, 11.642, 11.076], [2.472, 5.889, 0.611], [7.393, 4.291, 1.835], [2.737, 0.335, 5.713], [0.478, 7.116, 3.644], [12.137, 7.219, 2.281], [2.456, 1.175, 9.631], [6.168, 14.183, 1.985], [9.451, 4.901, 2.778], [13.913, 4.004, 7.88], [4.316, 12.584, 7.926], [4.355, 9.71, 5.735], [6.411, 6.514, 4.325], [11.955, 3.09, 0.727], [1.26, 12.969, 0.706], [6.117, 11.09, 5.241], [6.688, 12.374, 13.746], [13.488, 3.265, 11.697], [11.855, 12.219, 5.246], [5.389, 13.147, 9.945], [4.283, 4.539, 14.519], [0.892, 9.116, 7.463], [7.72, 2.765, 0.099], [9.772, 6.66, 8.714]]}}, "structure_relaxed_by_dft": {"cubic_cell_side_angstrom": 14.608, "positions_angstrom": {"Ge": [[10.49, 6.209, 1.029], [7.619, 1.438, 4.628], [10.874, 1.302, 9.887], [13.546, 2.057, 13.861], [8.026, 0.753, 1.244], [12.002, 7.331, 11.347], [8.193, 2.76, 7.838], [8.884, 14.527, 12.471], [1.61, 2.401, 5.808], [13.488, 13.696, 1.023], [10.54, 10.143, 5.372], [5.321, 6.493, 13.696], [5.81, 5.382, 7.789], [3.831, 7.438, 1.943], [2.544, 14.11, 7.922], [5.359, 7.575, 10.855], [4.601, 11.195, 11.077], [1.004, 12.369, 10.312], [11.55, 8.236, 8.168], [1.025, 1.478, 2.246]], "Se": [[12.952, 14.413, 13.433], [10.855, 5.438, 10.449], [6.326, 10.634, 2.842], [9.073, 7.961, 0.284], [10.698, 9.412, 14.012], [2.76, 9.559, 1.855], [2.566, 3.861, 7.419], [13.198, 11.301, 3.503], [7.853, 3.6, 5.634], [10.56, 2.625, 7.952], [5.57, 1.53, 3.429], [13.857, 5.569, 2.462], [1.194, 2.308, 0.025], [11.921, 8.243, 5.825], [2.4, 10.435, 10.56], [4.161, 6.358, 9.187], [6.886, 0.796, 7.992], [0.984, 9.978, 5.193], [4.776, 3.715, 6.427], [11.057, 4.726, 13.856], [1.998, 14.229, 11.436], [8.527, 11.198, 2.446], [9.551, 13.961, 0.067], [13.981, 10.75, 13.123], [4.547, 11.492, 13.452], [3.657, 7.699, 12.501], [10.83, 10.449, 8.678], [0.485, 12.913, 8.073], [1.82, 3.273, 3.581], [5.979, 7.772, 0.995], [13.235, 1.258, 10.319], [9.916, 12.754, 11.296], [13.393, 6.935, 13.228], [7.034, 6.36, 12.069], [2.825, 11.381, 5.283], [13.945, 2.189, 6.466], [2.143, 14.006, 2.626], [1.502, 6.91, 7.055], [7.259, 4.287, 9.363], [0.633, 8.62, 1.685], [6.74, 7.205, 6.451], [8.015, 14.342, 6.244], [10.144, 13.775, 9.193], [10.462, 9.153, 11.712], [6.51, 14.531, 12.696], [9.696, 9.324, 3.298], [12.004, 11.922, 1.558], [9.409, 1.104, 3.132], [14.078, 5.825, 6.388], [0.361, 8.657, 12.707], [13.345, 0.852, 2.637], [4.061, 6.314, 4.034], [6.213, 9.674, 10.17], [9.004, 10.44, 7.175], [9.566, 2.065, 11.721], [13.439, 7.918, 9.545], [13.461, 11.623, 11.011], [2.481, 5.946, 0.615], [7.401, 4.456, 1.568], [2.909, 0.427, 5.774], [0.531, 7.147, 3.634], [12.179, 7.286, 2.283], [2.44, 1.138, 9.639], [6.021, 14.315, 1.994], [9.409, 4.937, 2.692], [13.902, 4.027, 7.926], [4.368, 12.564, 7.969], [4.529, 9.743, 5.747], [6.405, 6.451, 4.276], [11.942, 3.057, 0.754], [1.157, 12.948, 0.779], [6.202, 11.205, 5.168], [6.655, 12.396, 13.819], [13.534, 3.12, 11.703], [11.848, 12.146, 5.212], [5.39, 13.176, 10.008], [4.278, 4.549, 0.006], [0.846, 9.125, 7.399], [7.684, 2.756, 14.588], [9.779, 6.707, 8.779]]}}, "run_times": ["melt and quench on a learned NEP in LAMMPS, and an anneal on PET-MAD-S 1.6, 6 runs (100 atoms): 1,107 to 1,152 s each on 4 vCPUs (AMD EPYC).", "r²SCAN+rVV10 relaxation in VASP, 6 runs (100 atoms): 406 to 890 s each on 16 vCPUs (AMD EPYC, Intel Xeon).", "r²SCAN response to a field in VASP, 4 runs (100 atoms): 1,484 to 2,470 s each on 16 vCPUs (AMD EPYC).", "r²SCAN+rVV10 force constants in VASP, 4 runs (100 atoms): 428 to 716 s each on 16 vCPUs (AMD EPYC).", "r²SCAN+rVV10 elastic constants in VASP, 5 runs (100 atoms): 711 to 1,570 s each on 16 vCPUs (AMD EPYC).", "HSE06 levels in VASP, 4 runs (100 atoms): 145 to 248 s each on 16 vCPUs (AMD EPYC, Intel Xeon).", "r²SCAN optical spectrum in VASP, 4 runs (100 atoms): 359 to 758 s each on 16 vCPUs (AMD EPYC, Intel Xeon).", "r²SCAN+rVV10 elastic constants in VASP, with no result: 865 s on 16 vCPUs (AMD EPYC)."]}